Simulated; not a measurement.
{"formula": "Sc2TaRu3", "space_group": "Cmmm", "property": "optical response and colour of a metal", "method": {"name": "r²SCAN", "program": "dft", "known_error": "In our tests on 21 metals, its reflectance near 633 nm missed the measured one by 4 percentage points in the median, but by 19 to 28 in copper, TiN and AuAl₂, and in an earlier test by 38 in VN."}, "notes": ["The spectrum is that of independent particles, without local fields or spin–orbit coupling. The free electrons' damping isn't calculated, but taken as 0.1 eV. The transitions between bands are smeared by 0.1 eV, and their lifetimes, which would smooth peaks and dips, are left out.", "A reflectance is a flat surface's at normal incidence, and the colour is that of its mirror reflection in daylight. They and ε are means over polarisations. The film is free-standing and has that mean ε, and the sunlight is AM1.5G. The sphere is far smaller than the wavelength, and a value for a range is a mean over photon energy.", "The lowest plasmon is taken as the first energy at which ε₁ rises through zero with an ε₂ under 2, or under 5 if that zero is sharp. The strongest peak of energy loss can lie far higher. Over 8 eV ε₁ often grazes zero, so the plasmon can be many eV wide, and another zero could have counted. Its energy hasn't been tested against measurement."], "caution": "The crystal's structure or ground state is in some doubt; see the notes after the results.", "values": {"unscreened_plasma_energy_of_free_electrons_eV": 5.23, "least_unscreened_plasma_energy_over_polarisations_eV": 4.67, "polarisation_of_plasmon_and_onset": "along c", "lowest_plasmon_eV": 12.16, "interband_onset_eV": null, "reflectance_percent": {"450 nm": 50, "550 nm": 51, "633 nm": 53, "650 nm": 54}, "permittivity_at_633_nm": {"ε1": 8.3, "ε2": 25}, "interband_ε2": {"0.5 eV": 27, "0.75 eV": 15, "1 eV": 7.3, "1.25 eV": 9.2, "1.5 eV": 19, "2 eV": 24, "3 eV": 20, "5 eV": 15}, "colour_CIELAB": {"L*": 77, "a*": 1, "b*": 2, "C*": 2}, "sunlight_absorbed_by_an_opaque_piece_percent": 46, "daylight_through_a_10_nm_film_percent": 20, "width_of_hyperbolic_range_eV": 0.0, "absorption_of_a_small_sphere_in_water_um2_per_um3": {"400 to 700 nm": 9.8, "700 to 1350 nm": 5.4}, "mean_interband_ε2_from_800_to_2500_nm": 14}, "structure": {"cell": {"a": 4.519, "b": 13.48, "c": 3.165}, "sites": [["Sc", "4i", 0, 0.3323, 0], ["Ta", "2a", 0, 0, 0], ["Ru", "2c", 0.5, 0, 0.5], ["Ru", "4j", 0, 0.1588, 0.5]], "relaxed_in": "r²SCAN", "starting_structure": "a calculated one from the Alexandria database"}, "ground_state": {"method": "r²SCAN", "program": "dft", "energy_above_hull_meV_per_atom": 6, "magnetic_order": "none"}, "notes_on_the_results": {"notes": ["The free electrons' plasma energy is 5.23 eV (5.2 along a, 4.7 along b and 5.7 along c). The plasmon is given for light polarised along c, where the crystal conducts best. That polarisation's ε₁ first rises through zero at 1.15 eV, but with an ε₂ of 8.7 that is too damped to count as a plasmon. The lowest zero that is sharp, or has little loss, is the plasmon at 12.16 eV.", "Up to 8 eV, the mean ε₂ of the transitions between bands has a local peak of 27 at 1.8 eV. For light polarised along c, the ε₂ of the transitions between bands is already over 1 at 0.3 eV, the lowest energy that is looked at, so no onset is given. A clear window, in which it stays under 1 just above the plasmon, is looked for only where the plasmon lies under 5 eV.", "At 633 nm, depending on the polarisation, it reflects 51% along a, 55% along b and 54% along c, a contrast of 3 points by the unrounded values.", "Between 0.5 and 5 eV, a small sphere of it in water absorbs with its most prominent peak at 1.04 eV, where its cross-section for each volume is 10 μm² per μm³ and ε is −6.9 + 8.9i for the polarisation that absorbs most. By 5 eV that cross-section has risen further, to 36. The sphere's plasmon needs ε₁ near −3.5 and a small ε₂.", "From 1.04 eV to 1.14 eV, ε₁ is negative for one polarisation and positive for another, and that is the widest of several such stretches. But to count as hyperbolic it has to be larger in size than ε₂ in both, and no such range is 0.05 eV wide. Within that stretch it comes nearest at 1.09 eV, where ε is 3.9 + 9.4i along a, 3.0 + 10i along b and −3.4 + 8.7i along c.", "The remaining notes are on the crystal's structure and ground state.", "The crystal lies 6 meV per atom above another structure of this formula, one built by analogy with a form of Sc₂VRu₃, in space group Cmmm too but with its atoms arranged differently."]}, "run_times": {"this_property": ["r²SCAN single point with independent-particle optics (6 atoms, 640 k-points, 60 empty bands): 53 min on 4 vCPUs (AMD EPYC)."]}}